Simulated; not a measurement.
{"formula": "Na2HfSnTe4", "space_group": "P2/m", "property": "relaxed structure and formation energy", "method": {"name": "r²SCAN+rVV10", "program": "dft"}, "notes": ["A learned potential took the relaxation's first steps, and DFT finished it. No distortion of lower symmetry was looked for, except any that an order of spins or orbitals brings, so the crystal may be unstable against one.", "The values with spin–orbit coupling rest on a further run, with no atom moved. All the others leave it out.", "The hull is built from a list of measured and predicted phases of these elements, in the same method. Most of those were relaxed by a learned potential and then loosely by DFT, which in a few left the potential's cell as it was.", "In our tests the cohesive energies of 22 transition metals missed by 0.4 eV per atom on average, and a compound carries its elements' errors in proportion.", "A label such as Na1 counts that element's sites, in the structure's order.", "The formation energy is relative to bcc Na, hcp Hf, grey Sn and trigonal Te.", "Our list of phases has no other structure of this formula, so none was compared."], "caution": "Some of these results are doubtful; see the notes after them.", "structure": {"cell": {"a": 7.658, "b": 4.279, "c": 7.691, "beta": 107.84}, "sites": [["Na", "1a", 0, 0, 0], ["Na", "1e", 0.5, 0.5, 0], ["Hf", "1f", 0, 0.5, 0.5], ["Sn", "1g", 0.5, 0, 0.5], ["Te", "2m", 0.2252, 0, 0.7213], ["Te", "2n", 0.2351, 0.5, 0.2702]], "relaxed_in": "r²SCAN+rVV10", "before_relaxation": {"source": "a calculated one from the Alexandria database", "space_group": "P2/m", "cell": {"a": 7.737, "b": 4.307, "c": 7.837, "beta": 107.64}, "sites": [["Na", "1a", 0, 0, 0], ["Na", "1e", 0.5, 0.5, 0], ["Hf", "1f", 0, 0.5, 0.5], ["Sn", "1g", 0.5, 0, 0.5], ["Te", "2m", 0.223, 0, 0.7177], ["Te", "2n", 0.2342, 0.5, 0.2732]]}}, "values": {"formation_energy_eV_per_atom": -0.871, "energy_above_hull_meV_per_atom": 19, "cohesive_energy_eV_per_atom": 3.67, "band_gap_eV": 0.0, "states_at_fermi_level_per_eV_per_atom": 0.04, "unenhanced_sommerfeld_coefficient_mJ_per_K2_per_mol_of_atoms": 0.09, "density_g_per_cm3": 5.91, "volume_Å3_per_atom": 29.98, "magnetic_order": "none", "formation_energy_with_spin_orbit_eV_per_atom": -0.861, "band_gap_with_spin_orbit_eV": 0.0, "states_at_fermi_level_with_spin_orbit_per_eV_per_atom": 0.05, "dimensions_of_bonding": 3, "is_polar": false, "nearest_neighbours_Å": {"Hf–Te": 2.88, "Sn–Te": 3.09, "Na–Te": 3.14}, "neighbours": {"Na1": "6 Te at 3.14 Å [NaTe₆ octahedron, angles 83 to 97°]", "Na2": "6 Te (4 at 3.29 and 2 at 3.32 Å) [NaTe₆ octahedron, angles 81 to 99°]", "Hf": "6 Te (2 at 2.88 and 4 at 2.94 Å) [HfTe₆ octahedron, angles 87 to 93°]", "Sn": "6 Te (2 at 3.09 and 4 at 3.10 Å) [SnTe₆ octahedron, angles 83 to 97°]", "Te1": "2 Hf at 2.94 Å, 1 Sn at 3.09 Å and 3 Na (1 at 3.14 and 2 at 3.29 Å)", "Te2": "1 Hf at 2.88 Å, 2 Sn at 3.10 Å and 3 Na (2 at 3.14 and 1 at 3.32 Å)"}, "lowest_mixture_of_other_formulas": [{"formula": "Na2HfTe3", "space_group": "C2/m", "share_of_atoms": 0.75, "formation_energy_eV_per_atom": -1.092, "structure_is_from": "Alexandria"}, {"formula": "SnTe", "space_group": "Fm-3m", "share_of_atoms": 0.25, "formation_energy_eV_per_atom": -0.283, "structure_is_from": "the Materials Project"}], "energy_above_that_mixture_meV_per_atom": 19}, "notes_on_the_results": {"notes": ["The states at the Fermi level are averaged over about 0.1 eV. Its bands overlap so little that this average may be what gives it most of them, so they and the Sommerfeld coefficient are only rough.", "Through its 6 Te, Na1 shares edges with 6 Na, 4 Hf and 2 Sn, and corners with 6 Sn. Through its 6 Te, Na2 shares edges with 6 Na, 2 Hf and 4 Sn, and corners with 6 Hf. Through its 6 Te, Hf shares edges with 6 Na, 2 Hf and 4 Sn, and corners with 6 Na. Through its 6 Te, Sn shares edges with 6 Na, 4 Hf and 2 Sn, and corners with 6 Na.", "No lower state came from starting with parallel spins.", "Any gap is under 0.05 eV, as the valence and conduction bands touch or nearly do.", "With spin–orbit coupling it has no gap, as the valence and conduction bands overlap by at least 0.05 eV. Without it there is none, as they touch.", "Its bands, in r²SCAN+rVV10, touch or overlap only slightly, and that functional can close a real gap."], "on_the_method": {"known_error": "On compounds with a large volume per atom in our tests, it missed measured formation enthalpies by 0.06 eV per atom and volumes by 1.7% on average. Its competing phases and elements may have used any of our builds. Put on one zero, their energies agreed within 0.13 meV per atom in nine of ten, but about one magnetic run in fifty ended in another state."}}, "run_times": {"relaxation_and_ground_state": ["The learned potential PET-MAD, first guess at the structure, which DFT may not use (8 atoms): 11 s on 4 vCPUs (AMD EPYC).", "r²SCAN+rVV10 single point, 3 runs (8 atoms): from 18 s (36 k-points, spin-polarised) to 34 s (192 k-points) on 4 vCPUs (Intel Xeon), summing to 75 s.", "r²SCAN+rVV10 single point, 3 runs (8 atoms): from 5 s to 11 s (both of those: 128 k-points, spin-polarised, light settings) on 16 vCPUs, summing to 22 s.", "r²SCAN+rVV10 relaxation (8 atoms, 80 k-points, 5 steps): 10 s on 16 vCPUs (Intel Xeon).", "r²SCAN+rVV10 single point with band energies, 2 runs (8 atoms, 200 k-points): 11 s (bands at 32 k-points) and 18 s (bands at 273 k-points) on 16 vCPUs (Intel Xeon).", "r²SCAN+rVV10 single point with density of states (8 atoms, 80 k-points, 640-point k-mesh for the density of states): 27 s on 16 vCPUs (Intel Xeon).", "r²SCAN+rVV10+SOC single point with density of states (8 atoms, 80 k-points, 640-point k-mesh for the density of states): 3.9 min on 16 vCPUs (Intel Xeon).", "r²SCAN+rVV10+SOC single point with band energies (8 atoms, 80 k-points, bands at 12 k-points): 13 s on 16 vCPUs (Intel Xeon).", "Together these used 95 vCPU-minutes."]}}